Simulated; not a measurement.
{"material": "α-In₂Se₃-type In₂S₃ (fourfold side down) on α-In₂Se₃-type In₂S₃ (fourfold side up), antiparallel, at +2% biaxial strain", "series": ["α-In₂Se₃-type In₂S₃ (fourfold side down) on α-In₂Se₃-type In₂S₃ (fourfold side up), antiparallel: the biaxial strain changes"], "method": "Plane-wave PAW DFT in VASP, with static nuclei and a dipole correction, for a free-standing stack. It's relaxed in r²SCAN+rVV10 at 380 eV and 12×12 k-points, and again in each of rev-vdW-DF2, optB86b-vdW and LDA, on that method's own lattice. The lattice is the lone layer's, with the stated strain (positive is tensile). HSE06-D3(BJ) gives single points on the r²SCAN+rVV10 structures, at 350 eV and 6×6 k-points. Levels are generalised Kohn–Sham ones, on the mesh and the lines of symmetry, or for HSE06 on its mesh and at the main method's edges and valleys. Spin–orbit coupling is left out unless it's named, and starts with spin were tried in r²SCAN+rVV10. Each layer's type of structure is assumed, and it may never have been made in that form. The whole upper layer is shifted along the cell's long diagonal, and at each shift only its mean place in the plane is held. Each stacking keeps its symmetry, which in the hollows is threefold. Barriers and stresses are read from a Fourier series through those energies and slopes. Real bilayers switch by moving their walls, so the barrier gives no coercive field. The FFT grids are set by hand, so that compared runs share them, and VASP warns wherever one is under its accurate size.", "definitions": "In the eclipsed stacking the facing anions lie over each other, and the hollow ones are a third and two thirds of the cell's long diagonal from it. A stacking's letters are its planes' sites from the bottom, with capitals for the anions and a space between layers. Two layers are parallel if the sites run the same way from the first plane of each to its second. The binding energy is against the layers alone on the same lattice, per area of one interface, and a spacing is between the facing planes of atoms. The potential's step is the electrostatic potential in the vacuum above less that below, and so is positive where the dipole points up. An electron's vacuum level is that much higher below than above. The polarisation is the dipole per area, which is ε₀ times the step. The moved electrons are those that cross the middle of a gap as the layers are put together.", "known_errors": ["Against measurements, r²SCAN+rVV10's mean absolute error, as a share of their mean, is 16% for the steps of BN's and four dichalcogenides' parallel stacks of 2 to 6 layers (chiefly Wang et al., arXiv:2108.07659, and Cao et al., arXiv:2407.20303; 14 values, mostly too low; 18% in changes between like cases, with 13 of 16 the right way; mark met); 2.8% for a BN bilayer's steps up to 1.7 GPa (arXiv:2609.30491; 5 values, mostly too high; 13% in changes between like cases, with 10 of 10 the right way; mark met); 6% for the splittings at K between the layers of WSe₂ (2 values; 36% in changes between like cases, with 1 of 1 the right way; mark met); 7% for bilayers' shear modes (10 values, mostly too low; 29% in changes between like cases, with 4 of 4 the right way; mark met); 6% for their breathing modes (7 values, mostly too low; 48% in changes between like cases, with 5 of 5 the right way; mark met); 51% for a shear wall's width in WS₂ (Weston et al., arXiv:1911.12664, who don't define it; 1 value, too high; mark missed); 0.3% for hexagonal layers' lattice constants, against their bulk crystals' (11 values, mostly too high; 2.2% in changes between like cases, with 53 of 53 the right way; mark met); 1.6% for the distances between layers' middles, against their bulk crystals' (13 values, mostly too high; 3.4% in changes between like cases, with 67 of 67 the right way; mark met). The marks are our own, and were set beforehand.", "Barriers and binding energies weren't checked against measurements. In an early sample of these bilayers, the bridge's energy differs from the RPA's by 6% (40 cases, and 30% at worst) in r²SCAN+rVV10, and by 77% (40 cases, mostly above, and 124% at worst) in HSE06-D3(BJ). Neither the RPA nor HSE06-D3(BJ) has its own spacings, on which that energy depends steeply.", "The LDA has no long-range dispersion. Its binding energies in an early sample of bilayers differ from r²SCAN+rVV10's by 34% (144 cases, mostly below, and 50% at worst).", "In an early sample, Quantum ESPRESSO differs from VASP by 7% (47 cases, mostly below, and at worst −9.9 against +1.9 mV) in the step, and 11% (56 cases, mostly below, and 18% at worst) in the bridge's energy. Each such percentage is the sum of the differences' sizes over the sum of the values'. A later case can differ by more than the sample's worst.", "A Janus layer's own step differs between the codes through Quantum ESPRESSO's potentials, which were made for PBE. In one MoSSe layer its step is 11% under VASP's with PseudoDojo's and 5% over with SG15's, while harder potentials move VASP's by under 2%.", "Band edges and gaps weren't checked against measurements. These methods' gaps, HSE06's included, are usually under a free layer's quasiparticle gap.", "Sliding needn't be the easiest way out of a hollow, since a layer of this type can also change into its β form. "], "doubts": ["Some of these results are doubtful; see the notes after them."], "layers_from_the_bottom": [{"layer": "α-In₂Se₃-type In₂S₃ (fourfold side up)", "structure": "of α-In₂Se₃'s type", "r²SCAN+rVV10": {"own_lattice_constant_A": 3.868, "strain_percent": 2.0, "size_of_its_own_step_V": 1.599}}, {"layer": "α-In₂Se₃-type In₂S₃ (fourfold side down)", "structure": "of α-In₂Se₃'s type", "r²SCAN+rVV10": {"own_lattice_constant_A": 3.868, "strain_percent": 2.0, "size_of_its_own_step_V": 1.599}}], "symmetry": "The two hollow stackings are each other's mirror images, with the same energy and opposite dipoles. So only the first is listed, and the bridge and the eclipsed stacking have no vertical dipole.", "lattice_constant_A": {"r²SCAN+rVV10": 3.945, "rev-vdW-DF2": 3.968, "optB86b-vdW": 3.96, "LDA": 3.901}, "binding_energy_in_the_lower_hollow_meV_per_A2": {"r²SCAN+rVV10": 15.51, "LDA": 9.91}, "stackings": {"first hollow": {"sites": "AcBbA BcCaB", "spacing_A": {"r²SCAN+rVV10": 2.983, "rev-vdW-DF2": 2.911, "optB86b-vdW": 2.914, "LDA": 2.777}, "potential's_step_mV": {"r²SCAN+rVV10": 38.3, "rev-vdW-DF2": 29.6, "optB86b-vdW": 28.7, "LDA": 32.4, "HSE06-D3(BJ)": 41.9}, "upward_force_left_on_the_upper_layer_eV_per_A_per_cell": {"HSE06-D3(BJ)": -0.07}, "electrons_moved_up_1e12_per_cm2": {"r²SCAN+rVV10": [-0.32]}, "rise_of_the_mean_potential_at_the_atoms_between_the_layers_mV": {"r²SCAN+rVV10": 37.1, "rev-vdW-DF2": 28.8, "rev-vdW-DF2 with spin–orbit coupling": 28.6, "optB86b-vdW": 28.4, "LDA": 30.6, "HSE06": 41.1}, "shear_mode_of_rigid_layers_per_cm": {"r²SCAN+rVV10": 16.0, "rev-vdW-DF2": 15.9, "optB86b-vdW": 15.9, "LDA": 17.2}, "breathing_mode_of_rigid_layers_per_cm": {"r²SCAN+rVV10": 26.0, "rev-vdW-DF2": 25.9, "optB86b-vdW": 25.9, "LDA": 27.0}, "gap_eV": {"r²SCAN+rVV10": 1.286, "rev-vdW-DF2": 0.815, "rev-vdW-DF2 with spin–orbit coupling": 0.814, "optB86b-vdW": 0.856, "LDA": 0.838, "HSE06": 1.736}, "valence_and_conduction_edges_against_the_vacuum_above_eV": {"r²SCAN+rVV10": [-7.441, -6.156], "rev-vdW-DF2": [-7.225, -6.41], "rev-vdW-DF2 with spin–orbit coupling": [-7.222, -6.408], "optB86b-vdW": [-7.196, -6.34], "LDA": [-7.222, -6.384], "HSE06": [-7.774, -6.038]}, "their_places": {"r²SCAN+rVV10": ["0.35 of the way from Γ to M, with 100% and 0% on the layers from the bottom", "Γ, with 45% and 55% on the layers from the bottom"], "rev-vdW-DF2 with spin–orbit coupling": ["0.35 of the way from Γ to M, with 100% and 0% on the layers from the bottom", "Γ, with 46% and 54% on the layers from the bottom"], "HSE06": ["0.33 of the way from Γ to M, with 100% and 0% on the layers from the bottom", "Γ, with 46% and 55% on the layers from the bottom"]}}, "bridge": {"sites": "midway between the hollows", "energy_over_the_first_hollow_meV_per_cell": {"r²SCAN+rVV10": 23.84, "LDA": 25.13, "HSE06-D3(BJ)": 32.55}, "spacing_A": {"r²SCAN+rVV10": 3.139, "LDA": 2.951}, "upward_force_left_on_the_upper_layer_eV_per_A_per_cell": {"HSE06-D3(BJ)": -0.07}}, "eclipsed": {"sites": "AcBbA AbBcA", "energy_over_the_first_hollow_meV_per_cell": {"r²SCAN+rVV10": 100.48, "optB86b-vdW": 104.15, "LDA": 89.99, "HSE06-D3(BJ)": 144.11}, "spacing_A": {"r²SCAN+rVV10": 3.824, "rev-vdW-DF2": 3.743, "optB86b-vdW": 3.726, "LDA": 3.693}, "upward_force_left_on_the_upper_layer_eV_per_A_per_cell": {"HSE06-D3(BJ)": -0.061}}}, "sliding_between_the_hollows": {"change_in_the_step_from_the_first_to_the_second_mV": {"r²SCAN+rVV10": -76.6, "rev-vdW-DF2": -59.2, "optB86b-vdW": -57.4, "LDA": -64.8, "HSE06-D3(BJ)": -83.7}, "half_the_change_in_polarisation_pC_per_m": {"r²SCAN+rVV10": 0.339, "rev-vdW-DF2": 0.262, "optB86b-vdW": 0.254, "LDA": 0.287, "HSE06-D3(BJ)": 0.371}, "methods_agree_on_that_change's_sign": "yes", "barrier_from_the_lower_hollow_meV_per_cell": {"r²SCAN+rVV10": 23.84, "LDA": 25.14}, "barrier_from_the_lower_hollow_meV_per_A2": {"r²SCAN+rVV10": 1.769, "LDA": 1.907}, "largest_shear_stress_out_of_the_lower_hollow_MPa": {"r²SCAN+rVV10": 393.0, "optB86b-vdW": 389.0, "LDA": 428.0}}, "lone_wall_between_opposite_domains": {"model": "These are worked out from each method's sliding curve and the layer's stiffness, by the continuum Frenkel–Kontorova model of two flat sheets that share the strain, and not from a cell with a wall in it. A shear wall runs along the slip, and a tensile one across it. The width is the slip over its steepest gradient.", "layer's_C11_and_C12_N_per_m": {"r²SCAN+rVV10": [76.2, 30.0], "rev-vdW-DF2": [67.1, 26.1], "optB86b-vdW": [68.0, 26.6], "LDA": [74.3, 27.4]}, "shear_wall's_energy_eV_per_nm": {"r²SCAN+rVV10": 0.733, "rev-vdW-DF2": 0.683, "optB86b-vdW": 0.689, "LDA": 0.771}, "shear_wall's_width_nm": {"r²SCAN+rVV10": 3.25, "rev-vdW-DF2": 3.13, "optB86b-vdW": 3.1, "LDA": 3.12}, "tensile_wall's_energy_eV_per_nm": {"r²SCAN+rVV10": 1.332, "rev-vdW-DF2": 1.236, "optB86b-vdW": 1.248, "LDA": 1.374}, "tensile_wall's_width_nm": {"r²SCAN+rVV10": 5.9, "rev-vdW-DF2": 5.67, "optB86b-vdW": 5.61, "LDA": 5.55}}, "r²SCAN+rVV10_along_the_long_diagonal": {"shift_from_the_eclipsed_stacking_A": [0.0, 1.139, 2.278, 2.847, 3.416], "energy_meV_per_cell": [100.48, 57.34, 0.0, 11.89, 23.84], "spacing_A": [3.824, 3.241, 2.983, 3.045, 3.139], "potential's_step_mV": [0.0, -38.9, 38.3, 27.7, 0.0]}, "r²SCAN+rVV10_structure_in_the_first_hollow": {"cell_A": [[3.4165, -1.9725, 0.0], [3.4165, 1.9725, 0.0], [0.0, 0.0, 30.0]], "fractional_positions": {"S": "0.0000 0.0000 0.2419; 0.3333 0.3333 0.3343; 0.0000 0.0000 0.4503; 0.3333 0.3333 0.5497; 0.6667 0.6667 0.6658; 0.3333 0.3333 0.7581", "In": "0.6667 0.6667 0.2807; 0.3333 0.3333 0.4138; 0.6667 0.6667 0.5862; 0.0000 0.0000 0.7193"}}, "notes_on_the_results": {"doubts": ["A layer's own planes slip into another stacking at these shifts from the eclipsed one, with these energies a cell over the first hollow: in optB86b-vdW at 1.1 Å (−1 meV). Holding its mean place shears it, which can set that off. Those points are left out below, and where one lies between the hollows no barrier, stress or wall is given. In the hollows the layers may keep their form only by symmetry."]}, "run_times": ["r²SCAN+rVV10 relaxation in VASP, 4 runs (5 atoms): 184 to 280 s each on 8 vCPUs (AMD EPYC).", "r²SCAN+rVV10 relaxation in VASP, 4 runs (5 to 10 atoms): 555 to 875 s each on 16 vCPUs (AMD EPYC, Intel Xeon).", "r²SCAN+rVV10 relaxation in VASP, 6 runs (10 atoms): 277 to 2,478 s each on 32 vCPUs (AMD EPYC, Intel Xeon).", "r²SCAN+rVV10 single point and bands in VASP (10 atoms): 332 s on 32 vCPUs (AMD EPYC).", "r²SCAN+rVV10 single points in VASP (10 atoms): 1,229 s on 16 vCPUs (AMD EPYC).", "rev-vdW-DF2 relaxation in VASP, 7 runs (5 to 10 atoms): 117 to 571 s each on 8 vCPUs (AMD EPYC, Intel Xeon).", "rev-vdW-DF2 relaxation in VASP, 3 runs (10 atoms): 562 to 1,038 s each on 16 vCPUs (AMD EPYC).", "rev-vdW-DF2 single point and bands in VASP (10 atoms): 175 s on 16 vCPUs (Intel Xeon).", "rev-vdW-DF2 single point and bands with spin–orbit coupling in VASP (10 atoms): 1,541 s on 32 vCPUs (AMD EPYC).", "rev-vdW-DF2 single points in VASP (10 atoms): 566 s on 8 vCPUs (Intel Xeon).", "optB86b-vdW relaxation in VASP, 7 runs (5 to 10 atoms): 68 to 657 s each on 8 vCPUs (AMD EPYC).", "optB86b-vdW relaxation in VASP, 5 runs (10 atoms): 391 to 1,926 s each on 16 vCPUs (AMD EPYC).", "optB86b-vdW single point and bands in VASP (10 atoms): 167 s on 16 vCPUs (AMD EPYC).", "optB86b-vdW single points in VASP (10 atoms): 961 s on 8 vCPUs (AMD EPYC).", "LDA relaxation in VASP, 7 runs (5 to 10 atoms): 60 to 276 s each on 8 vCPUs (AMD EPYC, Intel Xeon).", "LDA relaxation in VASP, 3 runs (10 atoms): 214 to 773 s each on 16 vCPUs (AMD EPYC).", "LDA single point and bands in VASP (10 atoms): 149 s on 16 vCPUs (AMD EPYC).", "LDA single points in VASP (10 atoms): 762 s on 8 vCPUs (AMD EPYC).", "HSE06-D3(BJ) single point in VASP, 3 runs (10 atoms): 747 to 2,902 s each on 32 vCPUs (AMD EPYC, Intel Xeon).", "r²SCAN+rVV10 single points with spin in VASP (10 atoms): 856 s on 16 vCPUs (AMD EPYC).", "r²SCAN+rVV10 single points of the layers, together and alone, in VASP (10 atoms): 530 s on 16 vCPUs (AMD EPYC)."]}